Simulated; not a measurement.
{"series": "A molecule breaks one of a surface atom's bonds (the etchant: H₂O; the proton's relay: none; the surface: Si(100)-(2×1), with one H on each dimer atom; the site: 1; the atom's end groups: H; the atom's bonds to the solid: 3; the kind of bond: one to the solid)", "what_changes": "the bond", "about": "These values are gathered from the members' own records, and the series may have further members that aren't given here. A pair of members is compared in the methods that have both. The methods disagree on it if two put it in opposite orders, each by more than any stated margin, and it's otherwise too close to tell if one is within that margin. Signs are counted likewise. A percentage is null where the mean size is within the margin. Agreement between methods doesn't show that they're right.", "quantities": [{"quantity": "the barrier from the lowest earlier minimum on the surface to the saddle, in eV", "methods_and_checks": ["Plane-wave PAW DFT on slabs in the DFT code, with no zero-point terms. A learned potential proposed the structures, r²SCAN+rVV10 converged them, and any other method is a single point on those. Where 17 saddles from the same search were set against experiments, mostly for small molecules on silicon and metals, r²SCAN+rVV10's energy from the gas was off by 0.38 eV on average (70% of their mean size), and too low in 16. Against seven measured activation energies of eliminations from silanes, halodisilanes and germanes in the gas, r²SCAN+rVV10 with zero-point terms was off by 0.18 eV on average (8%), and missed our mark on the changes between like reactions (0.28 eV off, or about 100% of their mean size). On those molecules ωB97M-V (7%) and CCSD(T) (5%) met our marks. The highest step of one atom's removal didn't predict the measured activation energies of eight whole etches of Si and SiO₂, and missed our mark. Three of those, all by halogens or their atoms, had a stage for which no path to a stable product was found, and the other five were off by 0.8 eV on average (about 80%). RPBE has no dispersion term, so can put a state that dispersion binds, as it does a large adsorbed molecule, far too high. The methods' agreement is therefore also counted without it. A value “on a cluster” is a hybrid's on the slab, corrected to the named method on a cluster that is cut from it, and so isn't independent of that hybrid's."], "members": [{"member": "to *Si (a back bond)", "note": "Its own record lists a doubt.", "r²SCAN+rVV10": 1.57, "CCSD(T) on a cluster": 1.81, "HSE06-D3(BJ)": 1.59, "rev-vdW-DF2": 1.5, "RPBE": 1.6, "ωB97M-V": 1.72}, {"member": "to *SiH (a dimer bond)", "note": "Its own record lists a doubt.", "r²SCAN+rVV10": 1.36, "CCSD(T) on a cluster": 1.55, "HSE06-D3(BJ)": 1.34, "rev-vdW-DF2": 1.27, "RPBE": 1.36, "ωB97M-V": 1.46}], "agreement": {"margin": 0.03, "all methods but CCSD(T) on a cluster and RPBE": {"on_each_member's_sign": {"agree": 2, "disagree": 0}, "on_each_pair's_order": {"agree": 1, "disagree": 0}}, "all methods": {"on_each_member's_sign": {"agree": 2, "disagree": 0}, "on_each_pair's_order": {"agree": 1, "disagree": 0}}, "HSE06-D3(BJ) against r²SCAN+rVV10": {"on_each_member's_sign": {"agree": 2, "disagree": 0}, "on_each_pair's_order": {"agree": 1, "disagree": 0}, "mean_difference": 0.0, "mean_absolute_difference_as_percent_of_the_mean_size": 1.4, "mean_absolute_difference_in_changes_between_members_as_percent_of_their_mean_size": 19.0}, "rev-vdW-DF2 against r²SCAN+rVV10": {"on_each_member's_sign": {"agree": 2, "disagree": 0}, "on_each_pair's_order": {"agree": 1, "disagree": 0}, "mean_difference": -0.08, "mean_absolute_difference_as_percent_of_the_mean_size": 5.5, "mean_absolute_difference_in_changes_between_members_as_percent_of_their_mean_size": 9.5}, "ωB97M-V against r²SCAN+rVV10": {"on_each_member's_sign": {"agree": 2, "disagree": 0}, "on_each_pair's_order": {"agree": 1, "disagree": 0}, "mean_difference": 0.125, "mean_absolute_difference_as_percent_of_the_mean_size": 8.5, "mean_absolute_difference_in_changes_between_members_as_percent_of_their_mean_size": 23.8}, "CCSD(T) on a cluster against r²SCAN+rVV10": {"on_each_member's_sign": {"agree": 2, "disagree": 0}, "on_each_pair's_order": {"agree": 1, "disagree": 0}, "mean_difference": 0.215, "mean_absolute_difference_as_percent_of_the_mean_size": 14.7, "mean_absolute_difference_in_changes_between_members_as_percent_of_their_mean_size": 23.8}, "RPBE against r²SCAN+rVV10": {"on_each_member's_sign": {"agree": 2, "disagree": 0}, "on_each_pair's_order": {"agree": 1, "disagree": 0}, "mean_difference": 0.015, "mean_absolute_difference_as_percent_of_the_mean_size": 1.0, "mean_absolute_difference_in_changes_between_members_as_percent_of_their_mean_size": 14.3}}}, {"quantity": "the largest rise on the whole way from the reactants to the products, any desorption included, in eV", "methods_and_checks": ["Plane-wave PAW DFT on slabs in the DFT code, with no zero-point terms. A learned potential proposed the structures, r²SCAN+rVV10 converged them, and any other method is a single point on those. Where 17 saddles from the same search were set against experiments, mostly for small molecules on silicon and metals, r²SCAN+rVV10's energy from the gas was off by 0.38 eV on average (70% of their mean size), and too low in 16. Against seven measured activation energies of eliminations from silanes, halodisilanes and germanes in the gas, r²SCAN+rVV10 with zero-point terms was off by 0.18 eV on average (8%), and missed our mark on the changes between like reactions (0.28 eV off, or about 100% of their mean size). On those molecules ωB97M-V (7%) and CCSD(T) (5%) met our marks. The highest step of one atom's removal didn't predict the measured activation energies of eight whole etches of Si and SiO₂, and missed our mark. Three of those, all by halogens or their atoms, had a stage for which no path to a stable product was found, and the other five were off by 0.8 eV on average (about 80%). RPBE has no dispersion term, so can put a state that dispersion binds, as it does a large adsorbed molecule, far too high. The methods' agreement is therefore also counted without it. A value “on a cluster” is a hybrid's on the slab, corrected to the named method on a cluster that is cut from it, and so isn't independent of that hybrid's."], "members": [{"member": "to *Si (a back bond)", "note": "Its own record lists a doubt.", "r²SCAN+rVV10": 1.57, "CCSD(T) on a cluster": 1.81, "HSE06-D3(BJ)": 1.59, "rev-vdW-DF2": 1.5, "RPBE": 1.71, "ωB97M-V": 1.72}, {"member": "to *SiH (a dimer bond)", "note": "Its own record lists a doubt.", "r²SCAN+rVV10": 1.36, "CCSD(T) on a cluster": 1.55, "HSE06-D3(BJ)": 1.34, "rev-vdW-DF2": 1.27, "RPBE": 1.47, "ωB97M-V": 1.46}], "agreement": {"margin": 0.03, "all methods but CCSD(T) on a cluster and RPBE": {"on_each_member's_sign": {"agree": 2, "disagree": 0}, "on_each_pair's_order": {"agree": 1, "disagree": 0}}, "all methods": {"on_each_member's_sign": {"agree": 2, "disagree": 0}, "on_each_pair's_order": {"agree": 1, "disagree": 0}}, "HSE06-D3(BJ) against r²SCAN+rVV10": {"on_each_member's_sign": {"agree": 2, "disagree": 0}, "on_each_pair's_order": {"agree": 1, "disagree": 0}, "mean_difference": 0.0, "mean_absolute_difference_as_percent_of_the_mean_size": 1.4, "mean_absolute_difference_in_changes_between_members_as_percent_of_their_mean_size": 19.0}, "rev-vdW-DF2 against r²SCAN+rVV10": {"on_each_member's_sign": {"agree": 2, "disagree": 0}, "on_each_pair's_order": {"agree": 1, "disagree": 0}, "mean_difference": -0.08, "mean_absolute_difference_as_percent_of_the_mean_size": 5.5, "mean_absolute_difference_in_changes_between_members_as_percent_of_their_mean_size": 9.5}, "ωB97M-V against r²SCAN+rVV10": {"on_each_member's_sign": {"agree": 2, "disagree": 0}, "on_each_pair's_order": {"agree": 1, "disagree": 0}, "mean_difference": 0.125, "mean_absolute_difference_as_percent_of_the_mean_size": 8.5, "mean_absolute_difference_in_changes_between_members_as_percent_of_their_mean_size": 23.8}, "CCSD(T) on a cluster against r²SCAN+rVV10": {"on_each_member's_sign": {"agree": 2, "disagree": 0}, "on_each_pair's_order": {"agree": 1, "disagree": 0}, "mean_difference": 0.215, "mean_absolute_difference_as_percent_of_the_mean_size": 14.7, "mean_absolute_difference_in_changes_between_members_as_percent_of_their_mean_size": 23.8}, "RPBE against r²SCAN+rVV10": {"on_each_member's_sign": {"agree": 2, "disagree": 0}, "on_each_pair's_order": {"agree": 1, "disagree": 0}, "mean_difference": 0.125, "mean_absolute_difference_as_percent_of_the_mean_size": 8.5, "mean_absolute_difference_in_changes_between_members_as_percent_of_their_mean_size": 14.3}}}, {"quantity": "the saddle's energy from the gas, in eV", "methods_and_checks": ["Plane-wave PAW DFT on slabs in the DFT code, with no zero-point terms. A learned potential proposed the structures, r²SCAN+rVV10 converged them, and any other method is a single point on those. Where 17 saddles from the same search were set against experiments, mostly for small molecules on silicon and metals, r²SCAN+rVV10's energy from the gas was off by 0.38 eV on average (70% of their mean size), and too low in 16. Against seven measured activation energies of eliminations from silanes, halodisilanes and germanes in the gas, r²SCAN+rVV10 with zero-point terms was off by 0.18 eV on average (8%), and missed our mark on the changes between like reactions (0.28 eV off, or about 100% of their mean size). On those molecules ωB97M-V (7%) and CCSD(T) (5%) met our marks. The highest step of one atom's removal didn't predict the measured activation energies of eight whole etches of Si and SiO₂, and missed our mark. Three of those, all by halogens or their atoms, had a stage for which no path to a stable product was found, and the other five were off by 0.8 eV on average (about 80%). RPBE has no dispersion term, so can put a state that dispersion binds, as it does a large adsorbed molecule, far too high. The methods' agreement is therefore also counted without it. A value “on a cluster” is a hybrid's on the slab, corrected to the named method on a cluster that is cut from it, and so isn't independent of that hybrid's."], "members": [{"member": "to *Si (a back bond)", "note": "Its own record lists a doubt.", "r²SCAN+rVV10": 1.32, "CCSD(T) on a cluster": 1.57, "HSE06-D3(BJ)": 1.36, "rev-vdW-DF2": 1.29, "RPBE": 1.71, "ωB97M-V": 1.45}, {"member": "to *SiH (a dimer bond)", "note": "Its own record lists a doubt.", "r²SCAN+rVV10": 1.11, "CCSD(T) on a cluster": 1.3, "HSE06-D3(BJ)": 1.12, "rev-vdW-DF2": 1.06, "RPBE": 1.47, "ωB97M-V": 1.2}], "agreement": {"margin": 0.03, "all methods but CCSD(T) on a cluster and RPBE": {"on_each_member's_sign": {"agree": 2, "disagree": 0}, "on_each_pair's_order": {"agree": 1, "disagree": 0}}, "all methods": {"on_each_member's_sign": {"agree": 2, "disagree": 0}, "on_each_pair's_order": {"agree": 1, "disagree": 0}}, "HSE06-D3(BJ) against r²SCAN+rVV10": {"on_each_member's_sign": {"agree": 2, "disagree": 0}, "on_each_pair's_order": {"agree": 1, "disagree": 0}, "mean_difference": 0.025, "mean_absolute_difference_as_percent_of_the_mean_size": 2.1, "mean_absolute_difference_in_changes_between_members_as_percent_of_their_mean_size": 14.3}, "rev-vdW-DF2 against r²SCAN+rVV10": {"on_each_member's_sign": {"agree": 2, "disagree": 0}, "on_each_pair's_order": {"agree": 1, "disagree": 0}, "mean_difference": -0.04, "mean_absolute_difference_as_percent_of_the_mean_size": 3.3, "mean_absolute_difference_in_changes_between_members_as_percent_of_their_mean_size": 9.5}, "ωB97M-V against r²SCAN+rVV10": {"on_each_member's_sign": {"agree": 2, "disagree": 0}, "on_each_pair's_order": {"agree": 1, "disagree": 0}, "mean_difference": 0.11, "mean_absolute_difference_as_percent_of_the_mean_size": 9.1, "mean_absolute_difference_in_changes_between_members_as_percent_of_their_mean_size": 19.0}, "CCSD(T) on a cluster against r²SCAN+rVV10": {"on_each_member's_sign": {"agree": 2, "disagree": 0}, "on_each_pair's_order": {"agree": 1, "disagree": 0}, "mean_difference": 0.22, "mean_absolute_difference_as_percent_of_the_mean_size": 18.1, "mean_absolute_difference_in_changes_between_members_as_percent_of_their_mean_size": 28.6}, "RPBE against r²SCAN+rVV10": {"on_each_member's_sign": {"agree": 2, "disagree": 0}, "on_each_pair's_order": {"agree": 1, "disagree": 0}, "mean_difference": 0.375, "mean_absolute_difference_as_percent_of_the_mean_size": 30.9, "mean_absolute_difference_in_changes_between_members_as_percent_of_their_mean_size": 14.3}}}, {"quantity": "the adsorption energy, in eV", "methods_and_checks": ["Plane-wave PAW DFT on slabs in the DFT code, with no zero-point terms. A learned potential proposed the structures, r²SCAN+rVV10 converged them, and any other method is a single point on those. Where 17 saddles from the same search were set against experiments, mostly for small molecules on silicon and metals, r²SCAN+rVV10's energy from the gas was off by 0.38 eV on average (70% of their mean size), and too low in 16. Against seven measured activation energies of eliminations from silanes, halodisilanes and germanes in the gas, r²SCAN+rVV10 with zero-point terms was off by 0.18 eV on average (8%), and missed our mark on the changes between like reactions (0.28 eV off, or about 100% of their mean size). On those molecules ωB97M-V (7%) and CCSD(T) (5%) met our marks. The highest step of one atom's removal didn't predict the measured activation energies of eight whole etches of Si and SiO₂, and missed our mark. Three of those, all by halogens or their atoms, had a stage for which no path to a stable product was found, and the other five were off by 0.8 eV on average (about 80%). RPBE has no dispersion term, so can put a state that dispersion binds, as it does a large adsorbed molecule, far too high. The methods' agreement is therefore also counted without it. A value “on a cluster” is a hybrid's on the slab, corrected to the named method on a cluster that is cut from it, and so isn't independent of that hybrid's."], "members": [{"member": "to *Si (a back bond)", "note": "Its own record lists a doubt.", "r²SCAN+rVV10": -0.25, "CCSD(T) on a cluster": -0.24, "HSE06-D3(BJ)": -0.22, "rev-vdW-DF2": -0.21, "RPBE": 0.11, "ωB97M-V": -0.26}, {"member": "to *SiH (a dimer bond)", "note": "Its own record lists a doubt.", "r²SCAN+rVV10": -0.25, "CCSD(T) on a cluster": -0.25, "HSE06-D3(BJ)": -0.23, "rev-vdW-DF2": -0.21, "RPBE": 0.11, "ωB97M-V": -0.26}], "agreement": {"margin": 0.03, "all methods but CCSD(T) on a cluster and RPBE": {"on_each_member's_sign": {"agree": 2, "disagree": 0}, "on_each_pair's_order": {"agree": 0, "disagree": 0, "too_close_to_tell": 1}}, "all methods": {"on_each_member's_sign": {"agree": 0, "disagree": 2}, "on_each_pair's_order": {"agree": 0, "disagree": 0, "too_close_to_tell": 1}}, "HSE06-D3(BJ) against r²SCAN+rVV10": {"on_each_member's_sign": {"agree": 2, "disagree": 0}, "on_each_pair's_order": {"agree": 0, "disagree": 0, "too_close_to_tell": 1}, "mean_difference": 0.025, "mean_absolute_difference_as_percent_of_the_mean_size": 10.0, "mean_absolute_difference_in_changes_between_members_as_percent_of_their_mean_size": null}, "rev-vdW-DF2 against r²SCAN+rVV10": {"on_each_member's_sign": {"agree": 2, "disagree": 0}, "on_each_pair's_order": {"agree": 0, "disagree": 0, "too_close_to_tell": 1}, "mean_difference": 0.04, "mean_absolute_difference_as_percent_of_the_mean_size": 16.0, "mean_absolute_difference_in_changes_between_members_as_percent_of_their_mean_size": null}, "ωB97M-V against r²SCAN+rVV10": {"on_each_member's_sign": {"agree": 2, "disagree": 0}, "on_each_pair's_order": {"agree": 0, "disagree": 0, "too_close_to_tell": 1}, "mean_difference": -0.01, "mean_absolute_difference_as_percent_of_the_mean_size": 4.0, "mean_absolute_difference_in_changes_between_members_as_percent_of_their_mean_size": null}, "CCSD(T) on a cluster against r²SCAN+rVV10": {"on_each_member's_sign": {"agree": 2, "disagree": 0}, "on_each_pair's_order": {"agree": 0, "disagree": 0, "too_close_to_tell": 1}, "mean_difference": 0.005, "mean_absolute_difference_as_percent_of_the_mean_size": 2.0, "mean_absolute_difference_in_changes_between_members_as_percent_of_their_mean_size": null}, "RPBE against r²SCAN+rVV10": {"on_each_member's_sign": {"agree": 0, "disagree": 2}, "on_each_pair's_order": {"agree": 0, "disagree": 0, "too_close_to_tell": 1}, "mean_difference": 0.36, "mean_absolute_difference_as_percent_of_the_mean_size": 144.0, "mean_absolute_difference_in_changes_between_members_as_percent_of_their_mean_size": null}}}, {"quantity": "the reaction energy, in eV", "methods_and_checks": ["Plane-wave PAW DFT on slabs in the DFT code, with no zero-point terms. A learned potential proposed the structures, r²SCAN+rVV10 converged them, and any other method is a single point on those. Where 17 saddles from the same search were set against experiments, mostly for small molecules on silicon and metals, r²SCAN+rVV10's energy from the gas was off by 0.38 eV on average (70% of their mean size), and too low in 16. Against seven measured activation energies of eliminations from silanes, halodisilanes and germanes in the gas, r²SCAN+rVV10 with zero-point terms was off by 0.18 eV on average (8%), and missed our mark on the changes between like reactions (0.28 eV off, or about 100% of their mean size). On those molecules ωB97M-V (7%) and CCSD(T) (5%) met our marks. The highest step of one atom's removal didn't predict the measured activation energies of eight whole etches of Si and SiO₂, and missed our mark. Three of those, all by halogens or their atoms, had a stage for which no path to a stable product was found, and the other five were off by 0.8 eV on average (about 80%). RPBE has no dispersion term, so can put a state that dispersion binds, as it does a large adsorbed molecule, far too high. The methods' agreement is therefore also counted without it. A value “on a cluster” is a hybrid's on the slab, corrected to the named method on a cluster that is cut from it, and so isn't independent of that hybrid's."], "members": [{"member": "to *Si (a back bond)", "note": "Its own record lists a doubt. It's to the lowest product found. The path's own is -0.06 eV in r²SCAN+rVV10. ", "r²SCAN+rVV10": -0.14, "CCSD(T) on a cluster": -0.1, "HSE06-D3(BJ)": 0.01, "rev-vdW-DF2": -0.09, "RPBE": 0.36, "ωB97M-V": -0.2}, {"member": "to *SiH (a dimer bond)", "note": "Its own record lists a doubt. It's to the lowest product found. The path's own is -0.78 eV in r²SCAN+rVV10.", "r²SCAN+rVV10": -0.84, "CCSD(T) on a cluster": -0.82, "HSE06-D3(BJ)": -0.72, "rev-vdW-DF2": -0.77, "RPBE": -0.3, "ωB97M-V": -0.87}], "agreement": {"margin": 0.03, "all methods but CCSD(T) on a cluster and RPBE": {"on_each_member's_sign": {"agree": 1, "disagree": 0, "too_close_to_tell": 1}, "on_each_pair's_order": {"agree": 1, "disagree": 0}}, "all methods": {"on_each_member's_sign": {"agree": 1, "disagree": 1}, "on_each_pair's_order": {"agree": 1, "disagree": 0}}, "HSE06-D3(BJ) against r²SCAN+rVV10": {"on_each_member's_sign": {"agree": 1, "disagree": 0, "too_close_to_tell": 1}, "on_each_pair's_order": {"agree": 1, "disagree": 0}, "mean_difference": 0.135, "mean_absolute_difference_as_percent_of_the_mean_size": 27.6, "mean_absolute_difference_in_changes_between_members_as_percent_of_their_mean_size": 4.3}, "rev-vdW-DF2 against r²SCAN+rVV10": {"on_each_member's_sign": {"agree": 2, "disagree": 0}, "on_each_pair's_order": {"agree": 1, "disagree": 0}, "mean_difference": 0.06, "mean_absolute_difference_as_percent_of_the_mean_size": 12.2, "mean_absolute_difference_in_changes_between_members_as_percent_of_their_mean_size": 2.9}, "ωB97M-V against r²SCAN+rVV10": {"on_each_member's_sign": {"agree": 2, "disagree": 0}, "on_each_pair's_order": {"agree": 1, "disagree": 0}, "mean_difference": -0.045, "mean_absolute_difference_as_percent_of_the_mean_size": 9.2, "mean_absolute_difference_in_changes_between_members_as_percent_of_their_mean_size": 4.3}, "CCSD(T) on a cluster against r²SCAN+rVV10": {"on_each_member's_sign": {"agree": 2, "disagree": 0}, "on_each_pair's_order": {"agree": 1, "disagree": 0}, "mean_difference": 0.03, "mean_absolute_difference_as_percent_of_the_mean_size": 6.1, "mean_absolute_difference_in_changes_between_members_as_percent_of_their_mean_size": 2.9}, "RPBE against r²SCAN+rVV10": {"on_each_member's_sign": {"agree": 1, "disagree": 1}, "on_each_pair's_order": {"agree": 1, "disagree": 0}, "mean_difference": 0.52, "mean_absolute_difference_as_percent_of_the_mean_size": 106.1, "mean_absolute_difference_in_changes_between_members_as_percent_of_their_mean_size": 5.7}}}]}